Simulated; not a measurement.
{"formula": "Pa2ICl8", "space_group": "C2/m", "property": "relaxed structure and formation energy", "method": {"name": "r²SCAN+rVV10", "program": "dft", "known_error": "On compounds of Pa to Cm in our tests, with or without rVV10, it missed over 50 measured formation enthalpies by 0.07 to 0.08 eV per atom and 147 volumes by 2.2% on average. Its competing phases and elements may have used any of our builds. Put on one zero, their energies agreed within 0.13 meV per atom in nine of ten, but about one magnetic run in fifty ended in another state."}, "notes": ["The values with spin–orbit coupling rest on a further run, with no atom moved and the spins started along c. All the others leave it out. With Pa to Cm we haven't tested the coupling's effect on the formation energy against measurement, and it can differ much between functionals and between programs.", "The hull is built from a list of measured and predicted phases of these elements, in the same method. Most of those were relaxed by a learned potential and then loosely by DFT, which in a few left the potential's cell as it was.", "In our tests the cohesive energies of Th to Cm missed by up to 1 eV per atom.", "A label such as Cl1 counts that element's sites, in the structure's order.", "Our list of phases has no other structure of this formula, so none was compared.", "Few compounds of Pa have been made, so a missing competing phase is likelier than usual.", "A partly filled 5f shell has several states in r²SCAN, and a calculation can end in one that is up to 0.1 eV per atom above the lowest, with another gap and another ranking of the magnetic orders.", "The moments on protactinium are the spins alone, without the orbital moment, which opposes the spin and is usually as large or larger. The real moments on protactinium, and their order, may be quite different, or they may vanish.", "Protactinium has no stable isotope, so this crystal is radioactive.", "With spin–orbit coupling a gap in r²SCAN+rVV10 is usually too narrow, so it needn't be nearer the real one than the gap without.", "r²SCAN+rVV10 can choose the wrong magnetic order, or give one to a crystal that really has none."], "caution": "Some of these results are doubtful; see the notes after them.", "structure": {"cell": {"a": 7.428, "b": 11.282, "c": 9.377, "beta": 100.5}, "sites": [["Pa", "4i", 0.1395, 0, 0.7088], ["I", "2a", 0, 0, 0], ["Cl", "4i", 0.2145, 0, 0.4397], ["Cl", "4i", 0.4732, 0, 0.8127], ["Cl", "8j", 0.1266, 0.222, 0.7029]], "relaxed_in": "r²SCAN+rVV10", "before_relaxation": {"source": "a calculated one from the Alexandria database", "space_group": "C2/m", "cell": {"a": 8.346, "b": 12.313, "c": 9.482, "beta": 96.84}, "sites": [["Pa", "4i", 0.1293, 0, 0.7055], ["I", "2a", 0, 0, 0], ["Cl", "4i", 0.1845, 0, 0.4302], ["Cl", "4i", 0.4237, 0, 0.7944], ["Cl", "8j", 0.1146, 0.2037, 0.7073]]}}, "values": {"formation_energy_eV_per_atom": -2.002, "energy_above_hull_meV_per_atom": 96, "cohesive_energy_eV_per_atom": 4.34, "band_gap_eV": 0.43, "gap_is_direct": false, "least_direct_gap_eV": 0.45, "density_g_per_cm3": 3.75, "volume_Å3_per_atom": 35.12, "magnetic_order": "ferromagnetic", "kind_of_order_is_decided_in_this_method": false, "net_moment_μB_per_formula_unit": 1.0, "formation_energy_with_spin_orbit_eV_per_atom": -2.004, "band_gap_with_spin_orbit_eV": 0.0, "dimensions_of_bonding": 1, "is_polar": false, "nearest_neighbours_Å": {"Pa–Cl": 2.49, "Pa–I": 3.09}, "neighbours": {"Pa": "5 Cl at 2.49 to 2.74 Å and 1 I at 3.09 Å [PaCl₅I octahedron, angles 82 to 97°]", "I": "2 Pa at 3.09 Å (180° apart)", "Cl1": "2 Pa at 2.68 and 2.74 Å (98° apart)", "Cl2": "1 Pa at 2.49 Å", "Cl3": "1 Pa at 2.51 Å"}, "lowest_mixture_of_other_formulas": [{"formula": "PaCl4", "space_group": "I4_1/amd", "share_of_atoms": 0.455, "formation_energy_eV_per_atom": -2.295, "structure_is_from": "the Materials Project"}, {"formula": "PaCl5", "space_group": "C2/c", "share_of_atoms": 0.436, "formation_energy_eV_per_atom": -2.158, "structure_is_from": "the Materials Project"}, {"formula": "PaI5", "space_group": "P-1", "share_of_atoms": 0.109, "formation_energy_eV_per_atom": -1.032, "structure_is_by_analogy": true}], "energy_above_that_mixture_meV_per_atom": 96}, "notes_on_the_results": {"notes": ["DFT reaches this structure both by itself and after a learned potential has taken the relaxation's first steps. No distortion of lower symmetry was looked for, except any that an order of spins or orbitals brings, so the crystal may be unstable against one.", "The lowest orders that were compared lie within 1 meV per magnetic atom of each other, so in this method the crystal would order only below about 10 K, if at all, unless other pairs of spins couple more strongly.", "Through its 1 I and 5 Cl, Pa shares an edge with 1 Pa, and a corner with 1 Pa (Pa–I–Pa 180°).", "The strongest bonds, judged by their lengths, form chains, and the shortest contact between those is Cl–Cl at 3.46 Å.", "The formation energy is relative to tetragonal Pa, solid I₂ and Cl₂ molecules.", "The magnetic order is undecided, since the lowest states are too close to rank with confidence.", "The band gap is indirect, from the zone-boundary point k = (0, 0, 0.5) to the zone-boundary point k = (0.5, 0.5, −0.5). Both edges of the gap belong to the majority spin. The least direct gap within one spin lies at the zone-boundary point k = (0, 1, 0.5). r²SCAN puts the filled 5f levels of protactinium too high and the empty ones too low, so the real gap may be much wider than r²SCAN's, as it was by 1.5 to 2 eV in our tests of three dioxides. Here k is in the reciprocal axes of the conventional cell.", "With spin–orbit coupling any gap is at most 0.04 eV."]}, "run_times": {"relaxation_and_ground_state": ["The learned potential PET-MAD, first guess at the structure, which DFT may not use (11 atoms): 14 s on 4 vCPUs (Intel Xeon).", "r²SCAN+rVV10 single point, 3 runs (11 atoms): from 11 s (48 k-points, light settings) to 34 s (3×3×3 k-mesh, spin-polarised) on 4 vCPUs (Intel Xeon), summing to 75 s.", "r²SCAN+rVV10 single point, 26 runs (spin-polarised): from 5 s (11 atoms, 60 k-points, light settings) to 44 s (44 atoms, 24 k-points, light settings) on 16 vCPUs, summing to 5.6 min.", "r²SCAN+rVV10 relaxation, 9 runs (spin-polarised): from 9 s (11 atoms, 48 k-points, 2 steps) to 72 s (11 atoms, 240 k-points, 2 steps) on 16 vCPUs, summing to 4.3 min.", "r²SCAN+rVV10 single point with band energies, 3 runs (11 atoms, spin-polarised): from 13 s (30 k-points, bands at 17 k-points) to 42 s (240 k-points, bands at 48 k-points) on 16 vCPUs (Intel Xeon), summing to 90 s.", "r²SCAN+rVV10+SOC single point with band energies (11 atoms, 30 k-points, bands at 17 k-points): 29 s on 16 vCPUs (Intel Xeon).", "Together these used 3.3 vCPU-hours."]}}